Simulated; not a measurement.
{"material": "amorphous In₄₆Sn₂₉Si₂₅ oxide", "family": "amorphous oxide semiconductors", "design": {"base": "In", "second": "Sn", "second_percent": 29, "third": "Si", "third_percent": 25, "fourth": null, "fourth_percent": 0}, "nominal_atomic_percent": {"In": 16.61, "O": 63.9, "Si": 9.03, "Sn": 10.47}, "method": "One cell of this glass, which learned potentials quenched from the melt and DFT then relaxed. One cell's values scatter about the glass's. Springs kept the hot anions from pairing. So fast a quench leaves more disorder than a real glass has, and the composition may really crystallise or unmix. VASP then calculated the cells in r²SCAN+rVV10 at one k-point, without spin. A cell counts as relaxed if no force is over 0.15 eV/Å. A learned potential proposes how the ions follow a strain or a field, and directions in which it slides are pinned. That can leave one cell's modulus a fifth too high. The moduli are Voigt's averages, an upper bound. Neighbours are counted within 1.32 times the cation's usual distance to its three nearest anions, and their means are over the cations. The mean bond length averages each kind of bond's median. The formation energy is from the elements' crystals and molecules, whose runs had their own cutoff and k-meshes, with no correction. The electrons' responses are plain r²SCAN's. ε∞ is from our DFT code, by perturbation theory on a 3×3×3 mesh, with the cells as VASP had relaxed them. The ions' part of κ is VASP's, with Born charges from a finite field at one k-point. The spectrum is VASP's, of independent electrons on a 3×3×3 mesh, with the empty bands raised by HSE06's shift. Tauc's line is fitted where α is 30,000 to 200,000 per cm, and no gap is given where it ends well below the cells' lowest transitions. The index is at 633 nm, from our DFT code's ε∞, with that spectrum's dispersion.", "check_against_measurements": {"summary": "Against measurements on dense films and bulk glasses of oxides and oxynitrides, this method's mean error, and its root-mean-square error in a change, were: density 1% low and 5% (45 cases); Young's modulus 18% low and 21% (29 cases); index 1% high and 3% (34 cases); dielectric constant κ 3% low and 37% (76 cases); Tauc gap 13% low and 23% (31 cases, and 1 with no value). Over amorphous materials of all sorts, they were 1% high and 2% for 50 bond lengths, and 1% high and 13% for 53 coordination numbers. No formation energy or thermal conductivity was compared. Those cases had ε∞ from VASP's finite field at one k-point, so the index and κ with our DFT code's ε∞ haven't been compared with measurements.", "properties": {"density": {"bar": "met", "least_change_taken_as_resolved": "12%"}, "Young's modulus": {"bar": "missed, with an error in a change of 21% (23% among films), against a bar of 11% and 64% for predicting no change", "least_change_taken_as_resolved": "26%"}, "refractive index": {"bar": "missed, with an error in a change of 4.1% among films, against a bar of 3.5% and 19% for predicting no change", "least_change_taken_as_resolved": "7%"}, "dielectric constant κ": {"bar": "missed, with an error in a change of 37% (45% among films), against a bar of 15% and 90% for predicting no change", "least_change_taken_as_resolved": "57%"}, "mean bond length": {"bar": "missed, with an error in a change of 2.7% among films, against a bar of 2% and 22% for predicting no change", "least_change_taken_as_resolved": "4%"}, "mean coordination number": {"bar": "missed, with an error in a change of 13% (15% among films), against a bar of 10% and 69% for predicting no change", "least_change_taken_as_resolved": "17%"}}}, "atoms_in_the_cell": {"In": 16, "O": 62, "Si": 9, "Sn": 10}, "density_g_per_cm3": 5.817, "youngs_modulus_gpa": 120.617, "mean_coordination": 5.4, "mean_bond_length_angstrom": 2.029, "formation_energy_ev_per_atom": -2.099, "static_dielectric_constant": 12.571, "refractive_index": 1.979, "bulk_modulus_gpa": 112.036, "shear_modulus_gpa": 45.669, "electronic_dielectric_constant": 3.779, "hse06_gap_between_levels_at_gamma_ev": 2.98, "failures": [], "structure_from_the_learned_potential": {"cubic_cell_side_angstrom": 10.7, "positions_angstrom": {"In": [[9.431, 5.438, 0.578], [6.67, 9.207, 2.224], [10.637, 3.367, 8.355], [0.578, 9.529, 5.021], [3.867, 10.135, 0.605], [8.203, 1.03, 4.25], [4.845, 5.09, 0.772], [2.698, 1.654, 6.159], [10.536, 2.333, 0.577], [8.932, 6.265, 8.161], [4.644, 5.987, 4.465], [1.246, 10.605, 8.819], [9.052, 6.821, 4.078], [5.389, 1.627, 2.687], [6.485, 9.275, 5.425], [3.797, 8.556, 6.756]], "O": [[8.395, 10.483, 1.631], [9.638, 3.558, 2.129], [10.315, 8.731, 1.418], [7.942, 5.047, 4.586], [1.721, 8.312, 6.356], [5.47, 7.221, 5.958], [1.032, 6.162, 7.766], [7.443, 5.19, 7.181], [8.682, 10.437, 8.799], [9.746, 6.973, 9.939], [0.249, 7.593, 4.123], [7.194, 2.509, 3.037], [0.116, 0.663, 1.845], [1.879, 3.292, 7.225], [4.866, 4.473, 6.164], [3.719, 6.472, 7.701], [5.921, 0.26, 0.991], [4.56, 2.105, 7.172], [2.962, 10.665, 7.574], [10.652, 5.037, 4.036], [6.995, 4.42, 0.736], [7.113, 8.809, 0.081], [7.404, 8.146, 3.923], [4.645, 2.938, 1.094], [6.814, 2.602, 5.766], [8.384, 6.14, 2.191], [5.613, 4.406, 9.145], [4.844, 9.327, 9.568], [3.664, 0.607, 2.393], [2.625, 5.315, 4.933], [2.167, 6.569, 10.271], [10.623, 10.671, 6.989], [4.338, 2.318, 4.665], [1.983, 9.546, 3.119], [6.45, 0.006, 3.811], [2.996, 4.119, 10.29], [9.79, 7.643, 6.776], [9.684, 10.139, 3.772], [4.145, 9.365, 4.808], [0.604, 6.255, 1.457], [5.142, 7.001, 0.141], [6.597, 7.34, 8.628], [0.702, 8.589, 8.72], [1.211, 2.867, 3.433], [5.51, 5.136, 2.865], [1.92, 9.677, 10.67], [0.506, 4.308, 10.563], [5.467, 9.815, 7.124], [8.852, 4.377, 9.414], [2.703, 5.129, 1.862], [1.565, 0.68, 4.842], [1.995, 2.144, 1.038], [6.442, 1.416, 9.174], [9.972, 4.652, 6.905], [3.629, 1.304, 9.926], [8.119, 10.664, 6.116], [8.466, 1.995, 10.682], [9.004, 2.113, 7.423], [4.549, 8.866, 2.185], [0.449, 1.688, 9.396], [9.524, 2.663, 4.648], [3.176, 7.298, 3.566]], "Si": [[3.309, 2.61, 0.212], [3.462, 8.912, 3.412], [9.077, 0.431, 7.373], [1.842, 5.213, 0.421], [9.874, 10.061, 2.137], [0.601, 7.671, 7.381], [5.24, 2.878, 5.893], [10.462, 3.504, 3.565], [5.918, 8.053, 9.938]], "Sn": [[1.836, 1.054, 2.863], [1.512, 6.151, 3.336], [7.406, 4.45, 2.716], [0.762, 7.927, 10.688], [5.641, 5.823, 7.656], [4.816, 0.506, 8.41], [8.427, 3.749, 6.09], [7.584, 0.172, 10.442], [7.173, 3.301, 9.781], [2.449, 5.146, 6.881]]}}, "structure_relaxed_by_dft": {"cubic_cell_side_angstrom": 10.681, "positions_angstrom": {"In": [[9.415, 5.434, 0.59], [6.669, 9.186, 2.219], [10.612, 3.363, 8.351], [0.584, 9.511, 5.006], [3.856, 10.115, 0.606], [8.178, 1.03, 4.247], [4.84, 5.078, 0.773], [2.685, 1.65, 6.148], [10.516, 2.334, 0.58], [8.909, 6.248, 8.149], [4.634, 5.965, 4.463], [1.241, 10.588, 8.801], [9.038, 6.819, 4.111], [5.386, 1.63, 2.674], [6.461, 9.261, 5.411], [3.784, 8.544, 6.761]], "O": [[8.378, 10.474, 1.627], [9.633, 3.562, 2.132], [10.298, 8.728, 1.402], [7.921, 5.037, 4.595], [1.716, 8.286, 6.344], [5.459, 7.201, 5.957], [1.012, 6.154, 7.779], [7.423, 5.148, 7.192], [8.684, 10.419, 8.796], [9.716, 6.969, 9.927], [0.259, 7.59, 4.105], [7.196, 2.506, 3.011], [0.116, 0.674, 1.859], [1.87, 3.281, 7.228], [4.874, 4.46, 6.14], [3.699, 6.45, 7.701], [5.908, 0.268, 0.976], [4.554, 2.091, 7.14], [2.955, 10.635, 7.555], [10.632, 5.037, 4.046], [6.999, 4.429, 0.732], [7.112, 8.796, 0.076], [7.381, 8.122, 3.922], [4.653, 2.929, 1.06], [6.807, 2.574, 5.735], [8.387, 6.144, 2.212], [5.592, 4.401, 9.138], [4.839, 9.305, 9.549], [3.662, 0.615, 2.382], [2.606, 5.299, 4.936], [2.173, 6.571, 10.249], [10.611, 10.659, 6.97], [4.326, 2.318, 4.627], [1.984, 9.534, 3.099], [6.427, 0.005, 3.8], [2.99, 4.122, 10.255], [9.758, 7.614, 6.735], [9.66, 10.123, 3.773], [4.133, 9.347, 4.812], [0.616, 6.243, 1.451], [5.15, 6.984, 0.149], [6.594, 7.32, 8.609], [0.663, 8.584, 8.697], [1.227, 2.875, 3.447], [5.505, 5.121, 2.861], [1.919, 9.654, 10.644], [0.508, 4.304, 10.538], [5.47, 9.795, 7.12], [8.845, 4.366, 9.403], [2.706, 5.099, 1.859], [1.562, 0.676, 4.831], [1.994, 2.159, 1.038], [6.431, 1.419, 9.147], [9.961, 4.645, 6.887], [3.608, 1.299, 9.892], [8.103, 10.633, 6.106], [8.45, 1.994, 10.674], [8.98, 2.108, 7.418], [4.552, 8.852, 2.184], [0.444, 1.682, 9.385], [9.509, 2.657, 4.644], [3.176, 7.28, 3.558]], "Si": [[3.302, 2.61, 0.191], [3.459, 8.895, 3.408], [9.063, 0.427, 7.36], [1.845, 5.205, 0.413], [9.855, 10.049, 2.139], [0.584, 7.659, 7.361], [5.232, 2.866, 5.858], [10.451, 3.502, 3.572], [5.916, 8.039, 9.919]], "Sn": [[1.843, 1.066, 2.86], [1.51, 6.137, 3.328], [7.404, 4.45, 2.718], [0.754, 7.915, 10.657], [5.623, 5.808, 7.64], [4.806, 0.505, 8.39], [8.411, 3.735, 6.088], [7.57, 0.177, 10.422], [7.161, 3.301, 9.762], [2.418, 5.138, 6.882]]}}, "run_times": ["r²SCAN response to a field in our DFT code, 4 runs (97 to 102 atoms): 25 to 30 s each on one H100."]}